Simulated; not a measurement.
{"formula": "In2Se2S", "space_group": "I4_1md", "property": "point defect", "of": {"defect": "interstitial H"}, "method": {"name": "DD-RSH-CAM supercell at one k-point, with the atoms held where r²SCAN+rVV10 left them after a search in PBEsol, and corrected for its size", "program": "VASP 6.6.1, with our DFT code for the band gap and the permittivities, and pydefect 0.10.1 for the correction", "known_error": "This sort of defect wasn't checked systematically, but donors' levels deeper than 0.1 eV were 0.4 eV from measured ones on average, and anion vacancies' 0.2 eV."}, "notes": ["Charges from +1 to −1 were calculated, in a supercell of 50 atoms whose images lie 12.0 Å apart. There, at one mean-value k-point, away from Γ, VASP relaxed eleven defect structures with PBEsol, and then, with r²SCAN+rVV10, the best at each charge that the defect held. A relaxation stops, often at its first step in the second functional, once it is predicted to gain under 4 meV more in the first or 8 meV in the second, and that gain is counted. One that runs out of steps may have up to 50 meV left. The size correction (after Kumagai and Oba) uses a static permittivity of 7.1 to 8.3 by axis.", "VASP then ran DD-RSH-CAM on four of the defect's structures and on the perfect cell, with the atoms held. Those are the states that were stable in r²SCAN or might become so, and the hybrid hasn't tested any other charge. The valence-band top is the perfect cell's highest level, moved by r²SCAN's step from its k-point to the true top, and the gap of 3.1 eV is DD-RSH-CAM's by our DFT code. DD-RSH-CAM's share of exact exchange falls from 100% at short range to 20% at long range, which is the inverse of the crystal's electronic permittivity, and is half way between at 0.4 Å.", "Only its likeliest places were calculated, so a lower one may have been missed. Only the nearest neighbours are listed, so longer bonds may be left out.", "The remaining notes are on the crystal's structure and ground state.", "The gap in r²SCAN+rVV10 is typically 20 to 30% too narrow, by our tests."], "caution": "Some of these results are doubtful; see the notes after them.", "values": {"host_band_gap_eV": 3.09, "stable_charges": [1, -1], "further_charges_may_be_stable": true, "transition_levels": [{"charges": "+1/-1", "above_valence_band_eV": 2.42, "below_conduction_band_eV": 0.67}]}, "structure": {"cell": {"a": 7.421, "c": 11.952}, "sites": [["In", "8b", 0, 0.2388, 0], ["Se", "8b", 0, 0.24, 0.2171], ["S", "4a", 0, 0, 0.6297]], "relaxed_in": "r²SCAN+rVV10", "starting_structure": "a calculated one from the Alexandria database"}, "ground_state": {"method": "r²SCAN+rVV10", "program": "our DFT code", "energy_above_hull_meV_per_atom": 86, "magnetic_order": "none"}, "notes_on_the_results": {"notes": ["As the Fermi level rises through the gap, the defect's charge goes from +1 to −1. (+1/−1) lies 2.42 eV above the valence-band top and 0.67 eV below the conduction-band bottom. It takes more than one electron at once, but there the charge 0 lies 0.09 eV higher, so near that a negative U isn't shown.", "Counting from the valence-band top, the study from r²SCAN+rVV10's energies, in HSE06's gap of 2.4 eV, has (+1/0) at 1.60 eV; (0/−1) unsettled at 1.91 eV. That puts (+1/0) 0.75 eV below HSE06's conduction-band bottom. That study's energy at a charge of 0 isn't plain r²SCAN's, whose self-interaction tends to spread a carrier. The trapped electron's energy is taken from its orbital, as calculated in the same structure without that carrier. Not all of that study's levels are settled.", "At a charge of +1, it has 1 S at 1.36 Å, and one S atom has moved 0.8 Å towards it. At a charge of −1, it has 2 In at 1.88 to 2.08 Å, and one S atom has moved 1.0 Å away from it.", "With self-interaction taken out, the study in r²SCAN traps an electron 0.75 eV from the conduction-band bottom, at a charge of 0. Methods can differ by half an eV or more on such a carrier, even on one structure."]}, "run_times": {"this_property": ["Our DFT code, r²SCAN DFPT permittivity and Born charges with their ground state (10 atoms, 75 k-points, further k-points of its own for the field's response): 24 s on 16 vCPUs (AMD EPYC).", "Our DFT code, RPA@r²SCAN dielectric matrix at one q-point with its ground state (10 atoms, 4 k-points, 1,373 empty bands, 150 eV screening cutoff): 58 s on 16 vCPUs (Intel Xeon).", "Our DFT code, DD-RSH-CAM single point (10 atoms, 3×3×3 k-mesh): 45 s on 16 vCPUs (Intel Xeon).", "Our DFT code, DD-RSH-CAM's screened stand-in single point with band energies (10 atoms, 3×3×3 k-mesh, bands at 2 k-points): 63 s on 16 vCPUs (AMD EPYC).", "Our DFT code, r²SCAN single point, 2 runs (10 atoms): 5 s (3×3×3 k-mesh) and 13 s (5×5×5 k-mesh) on 4 vCPUs (Intel Xeon).", "Our DFT code, r²SCAN single point with band energies, 4 runs (10 atoms): from 9 s (3×3×3 k-mesh, bands at 8 k-points) to 32 s (3×3×3 k-mesh, bands at 42 k-points) on 4 vCPUs (Intel Xeon), summing to 72 s.", "Our DFT code, HSE06 single point with band energies (10 atoms, 3×3×3 k-mesh, bands at 2 k-points): 61 s on 16 vCPUs (AMD EPYC).", "Our DFT code, r²SCAN DFPT Γ-point phonons, permittivity and Born charges with their ground state (10 atoms, 75 k-points, further k-points of its own for the field's response): 85 s on 4 vCPUs (AMD EPYC 9R45).", "pydefect, finite-size charge corrections, 19 runs: 2 to 4 s each on 4 vCPUs, summing to 45 s.", "Its runs, timed or not, include those on the perfect crystal, and the semilocal search for the defect's structures."]}}